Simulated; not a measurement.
{"formula": "In2GeSe", "space_group": "I-42d", "property": "point defect", "of": {"defect": "Ge on Se's site"}, "method": {"name": "DD-RSH-CAM supercell at one k-point, with the atoms held where r²SCAN+rVV10 left them after a search in PBEsol, and corrected for its size", "program": "VASP 6.6.1, with our DFT code for the band gap and the permittivities, and pydefect 0.10.1 for the correction", "known_error": "This sort of defect wasn't checked systematically, but donors' levels deeper than 0.1 eV were 0.4 eV from measured ones on average, and anion vacancies' 0.2 eV."}, "notes": ["Those differ slightly, which adds to the error of any difference between the runs, and can by itself fail a check.", "Only the nearest neighbours are listed, so longer bonds may be left out."], "caution": "Some of these results are doubtful; see the notes after them.", "values": {"host_band_gap_eV": 0.55, "stable_charges": [0, -1], "further_charges_may_be_stable": true, "transition_levels": [{"charges": "0/-1", "above_valence_band_eV": null, "below_conduction_band_eV": null}]}, "structure": {"cell": {"a": 6.122, "c": 12.458}, "sites": [["In", "8d", 0.2283, 0.25, 0.125], ["Ge", "4a", 0, 0, 0], ["Se", "4b", 0, 0, 0.5]], "relaxed_in": "r²SCAN+rVV10", "starting_structure": "a calculated one from the Alexandria database"}, "ground_state": {"method": "r²SCAN+rVV10", "program": "our DFT code", "energy_above_hull_meV_per_atom": 15, "magnetic_order": "none"}, "notes_on_the_results": {"notes": ["Charges from +2 to −2 were calculated, in a supercell of 48 atoms whose images lie 11.5 Å apart. There, at one mean-value k-point, away from Γ, VASP relaxed 17 defect structures with PBEsol, and then, with r²SCAN+rVV10, the best at each charge that the defect held. A relaxation stops, often at its first step in the second functional, once it is predicted to gain under 4 meV more in the first or 8 meV in the second, and that gain is counted. One that runs out of steps may have up to 50 meV left. The size correction (after Kumagai and Oba) uses a static permittivity of 15.5 to 17.1 by axis, from our DFT code's perturbation theory with r²SCAN. That functional gives this crystal a direct gap of only 0.24 eV, so the permittivity is a rough one, from a coarse k-mesh that avoids the points of high symmetry.", "VASP then ran DD-RSH-CAM on five of the defect's structures and on the perfect cell, with the atoms held. Those are the states that were stable in r²SCAN or might become so, and the hybrid hasn't tested any other charge. The valence-band top is the perfect cell's highest level, moved by r²SCAN's step from its k-point to the true top, and the gap of 0.5 eV is DD-RSH-CAM's by our DFT code. DD-RSH-CAM's share of exact exchange falls from 100% at short range to 7% at long range, which is the inverse of the crystal's electronic permittivity, and is half way between at 0.4 Å.", "A carrier is widely spread in the hybrid. In so small a cell its exchange with itself and the size correction then make its level too deep, so that isn't settled.", "A charge of +1 isn't counted, since its last carriers are probably the band's own, which only so small a cell holds near the defect.", "As the Fermi level rises through the gap, the defect's charge seems to go from +1 to 0, then −1. (+1/0) isn't settled, and came out 0.16 eV above the valence-band top and 0.39 eV below the conduction-band bottom. (0/−1) isn't settled, and came out 0.48 eV above the valence-band top and 0.06 eV below the conduction-band bottom.", "Counting from the valence-band top, the study from r²SCAN+rVV10's energies, in HSE06's gap of 0.5 eV, has (0/−1) at 0.29 eV. That puts (0/−1) 0.19 eV below HSE06's conduction-band bottom.", "At a charge of −1, with one unpaired electron and 48% of the atoms' spin on three Ge, it has 4 In at 2.60 to 2.64 Å, where Se had 4 In at 2.74 Å. At a charge of 0, it has 4 In at 2.61 to 2.72 Å, where Se had 4 In at 2.74 Å. At a charge of +1, with one unpaired electron and 43% of the atoms' spin on three Ge, it has 4 In at 2.66 to 2.71 Å, where Se had 4 In at 2.74 Å.", "At a charge of +1 and 0 a carrier has a wide orbital, which in so small a cell gains up to 0.13 eV too much by exchange with itself, so it may be bound that much less.", "In r²SCAN another spin lay about as low at a charge of 0. The hybrid wasn't run with that spin, so such a charge may be more stable than it seems here.", "The remaining notes are on the crystal's structure and ground state.", "In r²SCAN+rVV10, a gap as narrow as this crystal's is often half the real one, or less."]}, "run_times": {"this_property": ["Our DFT code, r²SCAN DFPT permittivity and Born charges with their ground state (8 atoms, 200 k-points, 10×10×10 k-mesh for the density and further k-points of its own for the field's response): 5.5 min on 4 vCPUs (Intel Xeon Platinum 8488C).", "Our DFT code, RPA@r²SCAN dielectric matrix at one q-point with its ground state (8 atoms, 4 k-points, 974 empty bands, 150 eV screening cutoff): 23 s on 16 vCPUs (AMD EPYC).", "Our DFT code, DD-RSH-CAM single point (8 atoms, 75 k-points): 55 s on 16 vCPUs (AMD EPYC).", "Our DFT code, DD-RSH-CAM's screened stand-in single point with band energies, 2 runs (8 atoms, 75 k-points): 92 s (bands at 1 k-point) and 99 s (bands at 3 k-points) on 16 vCPUs (AMD EPYC).", "Our DFT code, r²SCAN single point, 2 runs (8 atoms): 6 s (36 k-points) and 12 s (200 k-points) on 4 vCPUs (AMD EPYC).", "Our DFT code, r²SCAN single point with band energies, 4 runs (8 atoms): from 7 s (75 k-points, bands at 4 k-points) to 19 s (5×5×5 k-mesh, bands at 70 k-points) on 4 vCPUs, summing to 47 s.", "Our DFT code, HSE06 single point with band energies, 2 runs (8 atoms, 75 k-points): 56 s (bands at 1 k-point) and 68 s (bands at 3 k-points) on 16 vCPUs (AMD EPYC).", "Our DFT code, r²SCAN DFPT permittivity and Born charges with their ground state (8 atoms, 32 k-points): 7.5 min on 4 vCPUs (Intel Xeon 6975P-C).", "Our DFT code, r²SCAN DFPT Γ-point phonons with their ground state (8 atoms, 32 k-points): 12 min on 4 vCPUs (Intel Xeon 6975P-C).", "pydefect, finite-size charge corrections, 21 runs: 2 to 4 s each on 4 vCPUs, summing to 51 s.", "Its runs, timed or not, include those on the perfect crystal, and the semilocal search for the defect's structures."]}}